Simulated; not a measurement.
{"formula": "NiPdS4", "space_group": "C2/c", "property": "band gap", "method": {"name": "HSE06, without phonons or spin–orbit coupling, but for the values that name the coupling", "program": "dft", "known_error": "In our tests on eight compounds of Cr, Fe, Co or Ni without moments, HSE06's gap was always wider than the measured one, by 0.5 to 2.3 eV, about as much as it lay above plain r²SCAN's."}, "notes": ["HSE06's band edges were sought on its k-mesh, at points where the ground state's bands lie at or near their edges, and where its own levels pointed to a narrower gap. So a place that symmetry doesn't fix is usually taken from those bands, and is only rough.", "The change that spin–orbit coupling makes to the gap is from HSE06 made self-consistent with it.", "Coordinates of k are in the reciprocal axes of the conventional cell."], "caution": "The crystal's structure or ground state is in some doubt; see the notes after the results.", "values": {"band_gap_eV": 1.11, "gap_type": "indirect", "valence_top_at": "zone-boundary point k = (1, 0, 0)", "conduction_bottom_at": "near k = (0.41, 0, −0.56)", "least_direct_gap_eV": 1.34, "least_direct_gap_at": "zone-boundary point k = (1, 0, 0)", "band_gap_with_spin_orbit_eV": 1.12, "least_direct_gap_with_spin_orbit_eV": 1.34}, "structure": {"cell": {"a": 12.262, "b": 7.269, "c": 5.463, "beta": 115.7}, "sites": [["Ni", "4c", 0.25, 0.25, 0], ["Pd", "4e", 0, 0.2788, 0.25], ["S", "8f", 0.0696, 0.1884, 0.9457], ["S", "8f", 0.197, 0.3299, 0.5705]], "relaxed_in": "r²SCAN+rVV10", "starting_structure": "a calculated one from the Alexandria database"}, "ground_state": {"method": "r²SCAN+rVV10", "program": "dft", "energy_above_hull_meV_per_atom": 138, "band_gap_eV": 0.0, "magnetic_order": "none"}, "notes_on_the_results": {"notes": ["The structure was relaxed as a metal's, since r²SCAN+rVV10 leaves it no gap.", "The remaining notes are on the crystal's structure and ground state.", "The crystal's relaxation moved far from the starting structure.", "The ground state's bands, in r²SCAN+rVV10, touch or overlap only slightly, and that functional can close a real gap."]}, "run_times": {"this_property": ["HSE06 single point with band energies, 3 runs (12 atoms): from 21 s (36 k-points, bands at 8 k-points) to 25 s (75 k-points, bands at 9 k-points) on 16 vCPUs, summing to 68 s.", "r²SCAN+SOC single point with band energies (12 atoms, 135 k-points, with a search for the band edges over many further k-points): 20 s on 16 vCPUs (AMD EPYC).", "HSE06+SOC single point with band energies (12 atoms, 50 k-points, bands at 3 k-points): 1.7 min on 32 vCPUs (AMD EPYC).", "r²SCAN single point, 2 runs (12 atoms): 9 s (50 k-points) and 19 s (189 k-points) on 4 vCPUs (AMD EPYC).", "r²SCAN single point (12 atoms, 432 k-points): 12 s on 16 vCPUs (AMD EPYC).", "r²SCAN single point with band energies, 3 runs (12 atoms, 224 k-points): from 8 s (bands at 27 k-points) to 16 s (bands at 303 k-points) on 16 vCPUs (AMD EPYC), summing to 34 s.", "Together these used 93 vCPU-minutes."]}}